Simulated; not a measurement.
{"formula": "Ag5Cu2F12", "space_group": "C2/m", "property": "magnetic moments under pressure", "method": {"name": "r²SCAN, from cells of slightly less and more volume with the shape and atoms relaxed, at 0 K", "program": "dft", "known_error": "In our tests of r²SCAN on three strongly magnetic metals, the net moment's fall with pressure was within 12% of the measured one in two of them, but three times too small in YFe₂, and in 29 crystals whose d ln m/d ln V was 1 or more, another meta-GGA found no magnetic order in half, and typically differed by a factor of two in the rest."}, "notes": ["The remaining notes are on the crystal's structure and ground state.", "Without a U, r²SCAN can turn an insulating oxide or halide with moments into a metal.", "r²SCAN can give a metal moments that are too large, or that the real one lacks, and can choose the wrong order."], "caution": "The crystal's structure or ground state is in some doubt; see the notes after the results.", "structure": {"cell": {"a": 12.457, "b": 6.051, "c": 7.192, "beta": 107.42}, "sites": [["Ag", "2a", 0, 0, 0], ["Ag", "4i", 0.3017, 0, 0.6803], ["Ag", "4i", 0.2996, 0, 0.1144], ["Cu", "4h", 0, 0.25, 0.5], ["F", "4i", 0.0041, 0, 0.3282], ["F", "4i", 0.4963, 0, 0.6787], ["F", "8j", 0.131, 0.2329, 0.0586], ["F", "8j", 0.1577, 0.261, 0.5911]], "relaxed_in": "r²SCAN", "starting_structure": "a calculated one from the Alexandria database"}, "values": {"log_moment_slope_with_log_volume": -0.39, "hydrostatic_bulk_modulus_GPa": 62.3}, "ground_state": {"method": "r²SCAN", "program": "dft", "energy_above_hull_meV_per_atom": 29, "magnetic_order": "ferromagnetic", "kind_of_order_is_decided_in_this_method": false}, "notes_on_the_results": {"notes": ["With 2% less and more volume (steps of 0.02 in ln V), and the shape and atoms relaxed, in the same magnetic order, the pressure changes by +1.35 and −1.14 GPa, which is a bulk modulus of 62.3 GPa. Each 1% of volume changes a by 0.09%, b by 0.15% and c by 0.76%, and the angles too.", "The integral of the spin density's size, which is 0.22 μB per atom, changes by +0.88% when squeezed and by −0.69% when stretched, so d ln m/d ln V is −0.39. The net moment changes by +0.046 and −0.050 μB per formula unit.", "The remaining notes are on the crystal's structure and ground state.", "The magnetic order is undecided, since the lowest states are too close to rank with confidence."]}, "run_times": {"this_property": ["r²SCAN relaxation in a fixed cell, 7 runs (19 atoms, 336 k-points, spin-polarised): from 61 s to 1.7 min (both of those: 5 steps) on 16 vCPUs (AMD EPYC), summing to 9.6 min."]}}